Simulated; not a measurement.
{"material": "GaN/In₀.₃₁₂₅Al₀.₄₃₇₅Ga₀.₂₅N on ZnO(0001)", "family": "junctions of wurtzite nitrides and oxides", "design": {"substrate": "ZnO", "face": "0001", "first": "GaN", "second": "In0.3125Al0.4375Ga0.25N"}, "junction": "GaN/In₀.₃₁₂₅Al₀.₄₃₇₅Ga₀.₂₅N on ZnO(0001)", "substrate": "ZnO", "face": "0001", "method": "VASP 6.6.1, with our DFT code for larger cells. Each layer is strained to the substrate's lattice and relaxed in r²SCAN+rVV10. Its band edges are HSE06's, plus the shift that spin–orbit coupling gives the valence edge in r²SCAN. A superlattice of the two, relaxed in r²SCAN, lines them up. An alloy's conduction edge is the centre of its lowest unfolded valley. For the second layer, our DFT code then relaxed the small cell and several random ones of 256 atoms in r²SCAN+rVV10, under the same strain, and calculated their levels in HSE06. The random cells' mean edges take the place of the small cell's. They are lined up with that cell by the mean potential at their atoms. The two programs' energies are matched at the small cell's highest filled and lowest empty levels, and our DFT code's unfolded weights are scaled to match VASP's in the small cell. The superlattice, the spin–orbit shift and the structures that are shown are the small cell's.", "check_against_measurements": {"summary": "Against ten measured wurtzite junctions, all with GaN or ZnO as one side, changes in the barrier for holes were worse than predicting none. That comes from ScAlN on GaN, which missed a second-hand value (Jin et al., 2020, as quoted by Lonergan et al., 2026) by 0.79 eV. Our DFT code gives the same barrier within 0.01, and the cause is unchecked. Scandium was left out of these rules after that was seen. The other nine missed by 0.07 on average, where their measured barriers average only 0.11 and none is over 0.25, so they miss the bar too. Of four barriers for electrons, two came out at about half the measured value, and one at over twice it. Larger barriers are unchecked, and the gaps weren't scored.", "properties": {"barrier for electrons": {"bar": "missed, with only four measured junctions against the six needed, which were 0.18 eV off on barriers that average 0.33", "least_change_taken_as_resolved": "0.35 eV"}, "barrier for holes": {"bar": "missed, with an error in a change of 0.25 eV, or 0.09 without one junction with scandium, where predicting no change has 0.17 and the bar is half of that", "least_change_taken_as_resolved": "0.35 eV"}}, "failed": {"barrier for holes, counting one junction with scandium, which was then left out of the family": "an error in a change of 0.25 eV, against a bar of 0.09 and 0.17 for predicting no change"}}, "limits": "The atoms are at rest and the interfaces abrupt. Each layer is taken as coherent and uniform, whether or not it could be grown so. This method's gaps are mostly too small, by up to about 0.3 eV in cubic III–V compounds, 0.5 in cubic II–VI ones and 0.9 in ZnO, so it can close a narrow gap that is really open. On this polar face the layers' polarisation gives them fields. The barriers are the steps at the interfaces, without those. In the second layer, the small cell lines indium up in a chain, which tends to lift and split its top valence levels. That is why the edges are from larger cells. The splitting and the structures that are shown, the superlattice's too, have the chain, and aren't the random alloy's. The random cells' standard errors are only from the scatter between them, and their edges aren't known to have converged with their size. In the second layer, the highest level of some random cells is a tail state with little of Γ's weight, and their band itself lies lower. The line-up is the mean over two cuts of the alloy's cell, of which the first is shown. The check against measurements was made without the larger cells, so it doesn't test that step.", "definition": "A barrier is the step in energy that a carrier meets in passing from the first layer into the second, as the mean of the superlattice's two interfaces. For electrons it is the second layer's conduction edge less the first's, and for holes the first layer's valence edge less the second's.", "barriers_eV": {"HSE06": {"electrons": -0.315, "holes": 0.097}, "HSE06 with spin–orbit coupling": {"electrons": -0.315, "holes": 0.097}}, "alignment_as_calculated": "of type II, with electrons in the second layer and holes in the first, whose edges lie 2.72 eV apart, though its smaller barrier is near enough to zero for the method's error to change the type", "fields_along_0001_in_the_superlattices_layers_MV_per_cm": [0.8, -0.6], "first_layer": {"material": "GaN", "cell": "four atoms", "unstrained_a_by_Vegards_law_A": 3.182, "mean_strain_in_plane_percent": 1.45, "strain_along_growth_axis_percent": -0.68, "mean_tensile_stress_in_plane_GPa": 6.2, "mean_bond_lengths_A": {"Ga–N": 1.961}, "band_gap_eV": {"HSE06": 3.035, "HSE06 with spin–orbit coupling": 3.036}, "HSE06_valleys_above_conduction_edge_eV": {"Γ": [0.0], "U": [2.31, 2.31, 2.31], "M": [3.06, 3.06, 3.06], "K": [3.4]}, "r2SCAN_splitting_of_top_two_valence_bands_eV": 0.08, "structure_before_relaxing": {"cell_A": [[3.228, 0.0, 0.0], [-1.614, 2.796, 0.0], [0.0, 0.0, 5.137]], "symbols": ["Ga", "N", "Ga", "N"], "positions_A": [[0.0, 1.864, 1.284], [0.0, 1.864, 3.21], [1.614, 0.932, 3.852], [1.614, 0.932, 0.642]]}, "structure_after_relaxing": {"cell_A": [[3.228, 0.0, 0.0], [-1.614, 2.796, 0.0], [0.0, 0.0, 5.146]], "symbols": ["Ga", "N", "Ga", "N"], "positions_A": [[0.0, 1.864, 1.273], [0.0, 1.864, 3.229], [1.614, 0.932, 3.846], [1.614, 0.932, 0.657]]}}, "second_layer": {"material": "In0.3125Al0.4375Ga0.25N", "cell": "one special quasirandom structure of 32 atoms, and 6 random cells of 256 for its edges", "unstrained_a_by_Vegards_law_A": 3.26, "mean_strain_in_plane_percent": -0.98, "strain_along_growth_axis_percent": 0.83, "mean_tensile_stress_in_plane_GPa": -3.6, "mean_bond_lengths_A": {"Al–N": 1.911, "Ga–N": 1.96, "In–N": 2.107}, "band_gap_eV": {"HSE06": 2.817, "HSE06 with spin–orbit coupling": 2.818}, "standard_errors_of_the_random_cells_mean_eV": {"valence_edge": 0.015, "conduction_edge": 0.003, "gap": 0.017}, "small_cells_HSE06_valleys_above_its_own_conduction_edge_eV": {"Γ": [0.0], "U": [2.2, 2.28, 2.23], "K": [2.94], "M": [3.12, 3.15, 3.2]}, "small_cells_r2SCAN_splitting_of_top_two_valence_bands_by_strain_and_its_low_symmetry_eV": 0.099, "small_cells_own_highest_level_above_the_valence_edge_eV": 0.104, "structure_before_relaxing": {"cell_A": [[6.456, 0.0, 0.0], [-3.228, 5.591, 0.0], [0.0, 0.0, 10.572]], "symbols": ["In", "N", "Al", "N", "Ga", "N", "Al", "N", "Al", "N", "In", "N", "Ga", "N", "Al", "N", "Ga", "N", "Al", "N", "In", "N", "In", "N", "Al", "N", "Ga", "N", "In", "N", "Al", "N"], "positions_A": [[0.0, 1.864, 1.322], [0.0, 1.864, 3.304], [1.614, 0.932, 3.965], [1.614, 0.932, 0.661], [0.0, 1.864, 6.608], [0.0, 1.864, 8.59], [1.614, 0.932, 9.251], [1.614, 0.932, 5.947], [-1.614, 4.659, 1.322], [-1.614, 4.659, 3.304], [0.0, 3.727, 3.965], [0.0, 3.727, 0.661], [-1.614, 4.659, 6.608], [-1.614, 4.659, 8.59], [0.0, 3.727, 9.251], [0.0, 3.727, 5.947], [3.228, 1.864, 1.322], [3.228, 1.864, 3.304], [4.842, 0.932, 3.965], [4.842, 0.932, 0.661], [3.228, 1.864, 6.608], [3.228, 1.864, 8.59], [4.842, 0.932, 9.251], [4.842, 0.932, 5.947], [1.614, 4.659, 1.322], [1.614, 4.659, 3.304], [3.228, 3.727, 3.965], [3.228, 3.727, 0.661], [1.614, 4.659, 6.608], [1.614, 4.659, 8.59], [3.228, 3.727, 9.251], [3.228, 3.727, 5.947]]}, "structure_after_relaxing": {"cell_A": [[6.456, 0.0, 0.0], [-3.228, 5.591, 0.0], [0.0, 0.0, 10.597]], "symbols": ["In", "N", "Al", "N", "Ga", "N", "Al", "N", "Al", "N", "In", "N", "Ga", "N", "Al", "N", "Ga", "N", "Al", "N", "In", "N", "In", "N", "Al", "N", "Ga", "N", "In", "N", "Al", "N"], "positions_A": [[0.04, 1.871, 1.339], [0.013, 1.73, 3.439], [1.592, 0.895, 3.957], [1.71, 0.843, 0.556], [0.014, 1.832, 6.611], [0.129, 1.928, 8.616], [1.621, 0.934, 9.271], [1.53, 0.843, 5.868], [-1.613, 4.68, 1.247], [-1.696, 4.773, 3.141], [-0.037, 3.759, 3.986], [-0.006, 3.868, 0.608], [-1.639, 4.66, 6.677], [-1.637, 4.657, 8.689], [-0.001, 3.732, 9.281], [-0.101, 3.678, 6.099], [3.195, 1.854, 1.362], [3.205, 1.815, 3.36], [4.857, 0.913, 3.915], [4.74, 0.853, 0.83], [3.222, 1.874, 6.584], [3.095, 1.961, 8.718], [4.836, 0.95, 9.331], [4.942, 0.969, 5.811], [1.606, 4.653, 1.311], [1.686, 4.732, 3.214], [3.247, 3.76, 3.856], [3.228, 3.759, 0.688], [1.661, 4.648, 6.661], [1.63, 4.512, 8.777], [3.223, 3.725, 9.363], [3.356, 3.797, 5.791]]}}, "superlattice_before_relaxing": {"cell_A": [[6.456, 0.0, 0.0], [-3.228, 5.591, 0.0], [0.0, 0.0, 31.333]], "symbols": ["Ga", "N", "Ga", "N", "Ga", "N", "Ga", "N", "Ga", "N", "Ga", "N", "Ga", "N", "Ga", "N", "Ga", "N", "Ga", "N", "Ga", "N", "Ga", "N", "Ga", "N", "Ga", "N", "Ga", "N", "Ga", "N", "Ga", "N", "Ga", "N", "Ga", "N", "Ga", "N", "Ga", "N", "Ga", "N", "Ga", "N", "Ga", "N", "In", "N", "Al", "N", "Ga", "N", "Al", "N", "Al", "N", "In", "N", "Ga", "N", "Al", "N", "Ga", "N", "Al", "N", "In", "N", "In", "N", "Al", "N", "Ga", "N", "In", "N", "Al", "N", "In", "N", "Al", "N", "Al", "N", "In", "N", "Ga", "N", "Al", "N", "Al", "N", "Ga", "N"], "positions_A": [[-0.0, 1.864, 1.273], [0.0, 1.864, 3.229], [1.614, 0.932, 3.846], [1.614, 0.932, 0.657], [-0.0, 1.864, 6.419], [0.0, 1.864, 8.375], [1.614, 0.932, 8.992], [1.614, 0.932, 5.802], [-0.0, 1.864, 11.564], [0.0, 1.864, 13.521], [1.614, 0.932, 14.137], [1.614, 0.932, 10.948], [-1.614, 4.659, 1.273], [-1.614, 4.659, 3.229], [-0.0, 3.727, 3.846], [-0.0, 3.727, 0.657], [-1.614, 4.659, 6.419], [-1.614, 4.659, 8.375], [-0.0, 3.727, 8.992], [-0.0, 3.727, 5.802], [-1.614, 4.659, 11.564], [-1.614, 4.659, 13.521], [-0.0, 3.727, 14.137], [-0.0, 3.727, 10.948], [3.228, 1.864, 1.273], [3.228, 1.864, 3.229], [4.842, 0.932, 3.846], [4.842, 0.932, 0.657], [3.228, 1.864, 6.419], [3.228, 1.864, 8.375], [4.842, 0.932, 8.992], [4.842, 0.932, 5.802], [3.228, 1.864, 11.564], [3.228, 1.864, 13.521], [4.842, 0.932, 14.137], [4.842, 0.932, 10.948], [1.614, 4.659, 1.273], [1.614, 4.659, 3.229], [3.228, 3.727, 3.846], [3.228, 3.727, 0.657], [1.614, 4.659, 6.419], [1.614, 4.659, 8.375], [3.228, 3.727, 8.992], [3.228, 3.727, 5.802], [1.614, 4.659, 11.564], [1.614, 4.659, 13.521], [3.228, 3.727, 14.137], [3.228, 3.727, 10.948], [0.04, 1.871, 16.775], [0.013, 1.73, 18.876], [1.592, 0.895, 19.394], [1.71, 0.843, 15.993], [0.014, 1.832, 22.048], [0.129, 1.928, 24.053], [1.621, 0.934, 24.708], [1.53, 0.843, 21.305], [-1.613, 4.68, 16.684], [-1.696, 4.773, 18.578], [-0.037, 3.759, 19.423], [-0.006, 3.868, 16.044], [-1.639, 4.66, 22.113], [-1.637, 4.657, 24.126], [-0.001, 3.732, 24.718], [-0.101, 3.678, 21.536], [3.195, 1.854, 16.799], [3.205, 1.815, 18.797], [4.857, 0.913, 19.352], [4.74, 0.853, 16.267], [3.222, 1.874, 22.021], [3.095, 1.961, 24.155], [4.836, 0.95, 24.768], [4.942, 0.969, 21.248], [1.606, 4.653, 16.748], [1.686, 4.732, 18.651], [3.247, 3.76, 19.293], [3.228, 3.759, 16.125], [1.661, 4.648, 22.098], [1.63, 4.512, 24.214], [3.223, 3.725, 24.8], [3.356, 3.797, 21.228], [0.04, 1.871, 27.373], [0.013, 1.73, 29.473], [1.592, 0.895, 29.991], [1.71, 0.843, 26.59], [-1.613, 4.68, 27.281], [-1.696, 4.773, 29.175], [-0.037, 3.759, 30.02], [-0.006, 3.868, 26.642], [3.195, 1.854, 27.396], [3.205, 1.815, 29.395], [4.857, 0.913, 29.949], [4.74, 0.853, 26.864], [1.606, 4.653, 27.346], [1.686, 4.732, 29.248], [3.247, 3.76, 29.89], [3.228, 3.759, 26.723]]}, "superlattice_after_relaxing": {"cell_A": [[6.456, 0.0, 0.0], [-3.228, 5.591, 0.0], [0.0, 0.0, 31.333]], "symbols": ["Ga", "N", "Ga", "N", "Ga", "N", "Ga", "N", "Ga", "N", "Ga", "N", "Ga", "N", "Ga", "N", "Ga", "N", "Ga", "N", "Ga", "N", "Ga", "N", "Ga", "N", "Ga", "N", "Ga", "N", "Ga", "N", "Ga", "N", "Ga", "N", "Ga", "N", "Ga", "N", "Ga", "N", "Ga", "N", "Ga", "N", "Ga", "N", "In", "N", "Al", "N", "Ga", "N", "Al", "N", "Al", "N", "In", "N", "Ga", "N", "Al", "N", "Ga", "N", "Al", "N", "In", "N", "In", "N", "Al", "N", "Ga", "N", "In", "N", "Al", "N", "In", "N", "Al", "N", "Al", "N", "In", "N", "Ga", "N", "Al", "N", "Al", "N", "Ga", "N"], "positions_A": [[-0.011, 1.809, 1.234], [-0.007, 1.83, 3.201], [1.609, 0.919, 3.837], [1.616, 0.89, 0.569], [-0.002, 1.855, 6.414], [0.001, 1.86, 8.374], [1.613, 0.928, 9.001], [1.614, 0.923, 5.795], [0.003, 1.871, 11.594], [0.004, 1.879, 13.569], [1.643, 0.934, 14.136], [1.615, 0.936, 10.963], [-1.64, 4.647, 1.282], [-1.632, 4.647, 3.231], [-0.005, 3.705, 3.81], [-0.011, 3.708, 0.783], [-1.613, 4.648, 6.411], [-1.611, 4.656, 8.372], [0.001, 3.723, 8.998], [-0.002, 3.714, 5.78], [-1.614, 4.658, 11.575], [-1.615, 4.66, 13.529], [0.007, 3.763, 14.17], [0.004, 3.729, 10.958], [3.222, 1.837, 1.213], [3.222, 1.847, 3.187], [4.834, 0.918, 3.837], [4.821, 0.893, 0.551], [3.226, 1.851, 6.424], [3.229, 1.858, 8.382], [4.846, 0.928, 9.0], [4.838, 0.923, 5.795], [3.233, 1.874, 11.569], [3.235, 1.887, 13.521], [4.825, 0.932, 14.147], [4.849, 0.936, 10.961], [1.623, 4.648, 1.271], [1.62, 4.648, 3.224], [3.221, 3.705, 3.845], [3.223, 3.713, 0.584], [1.609, 4.648, 6.412], [1.613, 4.656, 8.373], [3.229, 3.726, 8.99], [3.225, 3.712, 5.801], [1.621, 4.659, 11.574], [1.626, 4.662, 13.529], [3.232, 3.735, 14.184], [3.231, 3.733, 10.945], [0.013, 1.864, 16.742], [0.017, 1.747, 18.858], [1.603, 0.918, 19.38], [1.727, 0.858, 16.068], [0.022, 1.852, 22.046], [0.131, 1.938, 24.059], [1.618, 0.938, 24.715], [1.535, 0.864, 21.298], [-1.606, 4.695, 16.718], [-1.688, 4.788, 18.602], [-0.013, 3.776, 19.403], [0.01, 3.891, 16.135], [-1.635, 4.676, 22.102], [-1.637, 4.664, 24.126], [-0.004, 3.738, 24.728], [-0.095, 3.694, 21.524], [3.233, 1.858, 16.777], [3.232, 1.83, 18.786], [4.872, 0.941, 19.372], [4.746, 0.856, 16.084], [3.222, 1.89, 22.026], [3.092, 1.966, 24.163], [4.837, 0.958, 24.765], [4.946, 0.987, 21.264], [1.622, 4.692, 16.741], [1.704, 4.78, 18.643], [3.255, 3.778, 19.29], [3.233, 3.774, 16.167], [1.66, 4.662, 22.103], [1.626, 4.517, 24.222], [3.222, 3.731, 24.8], [3.353, 3.811, 21.23], [0.027, 1.863, 27.39], [-0.007, 1.71, 29.503], [1.6, 0.899, 29.995], [1.7, 0.839, 26.605], [-1.625, 4.676, 27.301], [-1.719, 4.758, 29.21], [-0.026, 3.754, 30.002], [-0.016, 3.864, 26.659], [3.191, 1.856, 27.391], [3.199, 1.811, 29.385], [4.826, 0.893, 29.962], [4.733, 0.85, 26.862], [1.605, 4.652, 27.342], [1.689, 4.726, 29.241], [3.217, 3.736, 29.932], [3.224, 3.76, 26.722]]}, "run_times": ["r²SCAN+rVV10 relaxation of the 32-atom cell in our DFT code (32 atoms): 23 s on 16 vCPUs (AMD EPYC).", "HSE06 levels of the 32-atom cell in our DFT code (32 atoms): 32 s on 16 vCPUs (AMD EPYC).", "r²SCAN+rVV10 relaxation of a random cell of 256 atoms in our DFT code, 6 runs (256 atoms): 172 to 204 s each on 32 vCPUs (AMD EPYC).", "HSE06 levels of a random cell of 256 atoms in our DFT code, 6 runs (256 atoms): 14 to 20 s each on one H200."]}